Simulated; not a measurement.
{"formula": "Ca3Pd4Sn4", "space_group": "I-43m", "property": "electric field gradients and quadrupole couplings", "method": {"name": "r²SCAN", "program": "our DFT code", "known_error": "In our tests on 74 crystals, 83 quadrupole couplings of various elements lay typically 10% from the measured ones, and within 25% four times in five, though small ones can be far off."}, "notes": ["The gradients are for atoms at rest. Vzz is the tensor's principal value of largest size. A coupling is the size of eQVzz/h, for the isotope's tabulated quadrupole moment Q (Stone, IAEA, INDC(NDS)-0833, 2021).", "Spin–orbit coupling is left out, which can move the gradients at and beside Sn. In our tests it moved some heavy elements' by next to nothing, and Bi's in Bi₂Se₃ by over half.", "The gradient at Pd is what is left of large parts that cancel. In our repeats of gradients over 0.3 × 10²¹ V/m² that passed our other checks, our DFT code's and VASP's sizes differed by over a quarter at 3 of 36 sites of Pd and 12 of 55 of Pt."], "caution": "Some of these results are doubtful; see the notes after them.", "values": {"sites": {"Ca": {"Vzz_1e21_V_per_m2": -4.11, "asymmetry": 0.0, "Vzz_axis": "along ⟨100⟩", "isotope": "43Ca", "quadrupole_coupling_size_MHz": 4.05, "highest_NQR_line_MHz": 0.868}, "Pd": {"Vzz_1e21_V_per_m2": -1.82, "asymmetry": 0.0, "isotope": "105Pd", "quadrupole_coupling_size_MHz": 29.1, "highest_NQR_line_MHz": 8.73}, "Sn": {"Vzz_1e21_V_per_m2": -17.8, "asymmetry": 0.0}}}, "structure": {"cell": {"a": 8.104}, "sites": [["Ca", "6b", 0, 0.5, 0.5], ["Pd", "8c", 0.1318, 0.1318, 0.1318], ["Sn", "8c", 0.311, 0.311, 0.311]], "relaxed_in": "r²SCAN", "starting_structure": "a guess, made by putting other elements into a known structure and scaling its cell"}, "ground_state": {"method": "r²SCAN", "program": "our DFT code", "energy_above_hull_meV_per_atom": 113, "magnetic_order": "none"}, "notes_on_the_results": {"notes": ["Among the atoms of Ca, Vzz lies along 3 different directions.", "At Pd and Sn, a coarser mesh of k-points may change the gradient by up to a quarter, or by 0.04 × 10²¹ V/m² where it is small."]}, "run_times": {"this_property": ["Our DFT code, r²SCAN single point with electric field gradients, 2 runs (11 atoms): 21 s (7×7×7 k-mesh) and 32 s (9×9×9 k-mesh) on 4 vCPUs (Intel Xeon)."]}}